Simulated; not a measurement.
{"formula": "Ca2Ge7O16", "space_group": "P-4b2", "property": "refractive index and optical absorption", "method": {"name": "r²SCAN by independent particles, moved to HSE06's gap, without excitons, local fields, phonons or spin–orbit coupling", "program": "dft", "known_error": "In our tests on 54 crystals with direct gaps over 1.2 eV, it missed the refractive index measured below the gap by 3% on average, while Abbe numbers were about a quarter too high, and absorption near the edge was often only half the measured."}, "notes": ["The remaining notes are on the crystal's structure and ground state.", "The gap in r²SCAN is typically 20 to 30% too narrow, by our tests."], "values": {"refractive_index_at_long_wavelengths": 1.77, "electronic_permittivity": 3.13, "refractive_index_at_589_nm": 1.79, "birefringence_at_long_wavelengths": 0.004, "birefringence_at_589_nm": 0.005, "abbe_number": 52, "onset_of_direct_absorption_at_1_per_μm_eV": 5.2, "onset_above_band_gap_eV": 0.15, "onset_of_direct_absorption_at_10_per_μm_eV": 6.29, "direct_absorption_at_589_nm_per_μm": 0, "efficiency_of_an_ideal_solar_cell_0.5_μm_thick_by_direct_absorption_percent": 0.0}, "structure": {"cell": {"a": 11.372, "c": 4.651}, "sites": [["Ca", "4g", 0.1648, 0.6648, 0], ["Ge", "2d", 0, 0.5, 0.5], ["Ge", "4g", 0.3664, 0.8664, 0], ["Ge", "8i", 0.0666, 0.1875, 0.4904], ["O", "8i", 0.001, 0.3833, 0.2519], ["O", "8i", 0.0279, 0.2805, 0.7759], ["O", "8i", 0.0678, 0.8598, 0.3387], ["O", "8i", 0.1698, 0.2343, 0.2312]], "relaxed_in": "r²SCAN", "starting_structure": "a measured one from the Crystallography Open Database"}, "ground_state": {"method": "r²SCAN", "program": "dft", "energy_above_hull_meV_per_atom": 2, "magnetic_order": "none"}, "notes_on_the_results": {"notes": ["Every transition is moved up by 1.18 eV, which makes the least direct gap 5.08 eV, as in HSE06. The band gap in HSE06 is 5.06 eV, and without phonons nothing is absorbed between the two.", "The transition across r²SCAN's least direct gap, at Γ, is forbidden or nearly so: its Kane energy 2|p|²/m is under 0.01 eV. The first transition at that point whose mean Kane energy is 1 eV or more lies 0.10 eV higher.", "The polarisations' onsets lie close together: their spread, from where one reaches 1 per μm to where all do, is 0.01 eV.", "Up to 12 eV, the mean ε₂, smoothed, has a peak of 4.3 at 11.3 eV.", "The onsets share the error of HSE06's gap. In our tests on crystals other than halides to which it gave 4 to 6 eV, HSE06 missed 14 measured band gaps by 0.4 eV on average, nearly always too narrow, and 28 edges of absorption by as much, either way."]}, "run_times": {"this_property": ["HSE06 single point with band energies (50 atoms, 8 k-points, bands at 1 k-point): 2.8 min on 16 vCPUs (AMD EPYC).", "r²SCAN single point with independent-particle optics, 2 runs (50 atoms, 32 k-points): 30 s (1 k-point for the optics, 101 empty bands) and 8.2 min (155 empty bands) on 16 vCPUs (AMD EPYC).", "Together these used 3.1 vCPU-hours."]}}